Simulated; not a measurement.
{"step": "Ni(dmap)2* → Ni(CH3N(CH2)CH2CH(CH3)O)(dmap)* + H*", "abbreviations": {"dmap": "1-dimethylamino-2-propoxide, C5H12NO"}, "face": "δ-Ni₂Si(100)", "about": "Part of a network of reactions for the thermal atomic layer deposition of Ni2Si on itself. The slab was cut from the crystal at rev-vdW-DF2's lattice (a = 5.016, b = 3.715, c = 7.040 Å), and is 6.9 Å thick, with its lowest 44% of atoms held and Ni outermost. In rev-vdW-DF2 it had the lowest surface energy, by only 1 to 3%, of 57 endings of 9 low-index faces that aren't polar, each in its smallest cell, at chemical potentials midway between those of the film's equilibria with its two neighbouring solids. In rev-vdW-DF2's tests of this slab with Cl, CO and an adatom, a finer k-mesh than the energies' moved an energy of adsorption by up to 0.007 eV (0.5%), a wider cell (where the site was the same) by 0.009 eV (0.7%), and more held layers by 0.07 eV (5.0%), where the percentages are of those energies' mean size. The film is taken to be this form of the crystal, though it may grow in another, or be amorphous.", "method": "Plane-wave PAW DFT in our DFT code. rev-vdW-DF2 made the structures and vibrations, from starts that learned potentials proposed, and r²SCAN+rVV10, optB88-vdW and RPBE are single points on those structures. optB88-vdW is close kin to rev-vdW-DF2, so their agreement shows little, and RPBE has no dispersion, so it binds large fragments too weakly. A star marks what is adsorbed. Each fragment is alone in its cell on a clean face, where a film that grows is crowded and rough. Energies are electronic, with no zero-point energy unless they say so. The slab is Ni72Si36, with its lowest 48 atoms held, in a cell of 1.57 nm² by 25 Å, with a dipole correction. Its k-mesh is 2×2 shifted for structures and 2×2 shifted for energies, which are extrapolated from a Gaussian smearing of 0.2 eV. Each energy had a search for lower electronic states. rev-vdW-DF2's also tested for a magnet, and the other methods have spin only where it found one. Wavenumbers are with the slab held still, so by the reduced mass the stretch of a bond to one of its atoms is too low, by up to about half where that atom is much the lighter. Reactants and products are each at their lowest found, and apart, from runs that aren't among those timed here. For a metal complex that any cycle doses, a whole silane, H2, O2, O3 and N2O, that is only among the forms in which it lands from the gas. Free molecules and solids were relaxed in rev-vdW-DF2 too, in cells and meshes of their own, and each method has one cutoff for them and the slab. Atoms count as bonded within 1.22 times the sum of their covalent radii plus 0.1 Å, and hollows of different stacking aren't told apart.", "search": "The learned potential PET-MAD began 18 scans and 40 guesses with the bonds half made, and refined the lowest, which it also tried at 24 other places. Another learned potential climbed from 32 copies of the lowest tops. DFT tried 2 of the lowest paths, and a lower one may exist. Moves between sites and conformers are taken to be faster than the step. One calculator jumped between all these structures, which is the likely cause of any warning on its trajectory's energy.", "known_errors": ["Against 15 barriers of small molecules on Ru, Rh, Ir and NiAl, derived from measurements (three are those of functionals that match molecular beams, one of them RPBE), the mean absolute error was 0.41 eV (46% of the mean size) in rev-vdW-DF2, 0.50 (55%) in r²SCAN+rVV10, 0.35 (39%) in optB88-vdW and 0.16 (18%) in RPBE. On average rev-vdW-DF2 put the 7 from the gas 0.56 eV (77%) too low, the 5 splittings on the surface 0.29 eV (31%) too low and the 3 recombinations 0.28 eV (22%) too high. In rev-vdW-DF2, 29 differences between them of over 0.2 eV (0.87 on average) were 58% off, and 86% had the right sign. So rev-vdW-DF2 missed our pass mark (0.2 eV and 25%, with differences under 50% off and 85% right in sign). RPBE met it. Trends between faces are barely tested. No measured case had a halogen, a precursor or a large ligand, or was on Mo or a silicide.", "In all 26 whole reactions that were checked against tabulated enthalpies (of metal halides, carbonyls and RuO₄), all four methods put the way from the gaseous precursor to the film too far uphill, by a mean 1.6 to 1.9 eV a molecule (47% to 57% of the mean size). Their spread doesn't show this error, and how it's shared among the steps is unknown.", "A random 162 steps were searched again on PET-MAD alone, about three times as hard and from another seed. In rev-vdW-DF2 its top was over 0.1 eV lower (about 14% of a typical barrier) in 24, and that much higher in 11. Only 10 of the lower ones were converged saddles that lead to the products, and those were at most 0.5 eV lower.", "As a test of the program alone, VASP made r²SCAN+rVV10 single points on the same structures for 1099 steps of smaller fragments without spin. Its barriers differed from our DFT code's by a mean 0.004 eV (0.6% of their mean size), and by at most 0.03."], "outcome": "The top is a saddle that was converged on DFT's forces, with a negative curvature along its mode. DFT relaxations from its two sides gave the structures before and after it. Those could stop at 0.05 eV/Å, so either may be a shelf and no true minimum.", "top_above_the_reactants_eV": {"rev-vdW-DF2": 1.11, "r²SCAN+rVV10": 1.2, "optB88-vdW": 1.19, "RPBE": 1.22, "range": "0.11 eV, 9% of their mean size (0.09 eV without RPBE)"}, "top_above_the_free_molecule_eV": {"rev-vdW-DF2": -1.53, "r²SCAN+rVV10": -1.84, "optB88-vdW": -1.62, "RPBE": 0.85, "range": "2.69 eV, 184% of their mean size (0.31 eV without RPBE)", "signs": "differ, but only by RPBE's"}, "reaction_energy_eV": {"rev-vdW-DF2": -0.54, "r²SCAN+rVV10": -0.54, "optB88-vdW": -0.28, "RPBE": 0.04, "range": "0.58 eV, 166% of their mean size (0.26 eV without RPBE)", "signs": "differ, but only by RPBE's"}, "rates": {"about": "By transition-state theory, at kT/h over the highest in free energy of the top and the two sides, with no tunnelling, diffusion or count of equivalent paths. Where two fragments meet, a constant is per site, and is to be multiplied by both coverages. The adsorbate's atoms vibrate harmonically on a rigid slab, with imaginary modes and those under 50 cm⁻¹ raised to that, which understates the entropy of what is loosely bound.", "°C": [200, 300, 400], "forward": {"rev-vdW-DF2_zero_point_change_to_the_top_eV": -0.17, "rev-vdW-DF2_prefactor_over_the_top_at_300_°C_per_s": "3.5e+12", "log10_rate_constant_per_s": {"rev-vdW-DF2": [2.4, 4.2, 5.5], "r²SCAN+rVV10": [1.4, 3.4, 4.8], "optB88-vdW": [1.6, 3.5, 4.9], "RPBE": [1.2, 3.3, 4.7], "range": [1.2, 0.9, 0.8], "range_without_RPBE": [1.0, 0.8, 0.7]}}, "backward": {"rev-vdW-DF2_zero_point_change_to_the_top_eV": 0.0, "rev-vdW-DF2_prefactor_over_the_top_at_300_°C_per_s": "1.6e+13", "log10_rate_constant_per_s": {"rev-vdW-DF2": [-4.4, -1.3, 0.9], "r²SCAN+rVV10": [-5.4, -2.1, 0.2], "optB88-vdW": [-2.5, 0.3, 2.3], "RPBE": [0.6, 2.8, 4.4], "range": [6.0, 4.9, 4.2], "range_without_RPBE": [2.9, 2.4, 2.1]}}, "from_the_gas": {"about": "Of an ideal gas that is trapped at every collision, and then either leaves or takes this step, on 15 sites a nm².", "collisions_per_site_and_s_at_10_Pa": [5000.0, 4500.0, 4200.0], "log10_chance_per_collision": {"rev-vdW-DF2": [0.0, 0.0, 0.0], "r²SCAN+rVV10": [0.0, 0.0, 0.0], "optB88-vdW": [0.0, 0.0, 0.0], "RPBE": [-14.2, -12.7, -11.6], "range": [14.2, 12.7, 11.6], "range_without_RPBE": [0.0, 0.0, 0.0]}}}, "in_rev-vdW-DF2": {"apart": {"Ni(dmap)2*": "Ni to 2 Ni; O to 1 Ni (×2)", "Ni(CH3N(CH2)CH2CH(CH3)O)(dmap)*": "Ni to 3 Ni and 3 Si; C to 2 Ni; O to 1 Ni and 1 Si; O to 1 Si; N to 1 Ni", "H*": "H to 2 Ni"}, "along_the_path": {"before": {"eV_against_the_top_on_the_structures_mesh": -1.08, "parting_C36–H38_Å": 1.1, "bonded": "Ni to 2 Ni; O to 1 Ni (×2)"}, "top": {"eV_against_the_top_on_the_structures_mesh": 0.0, "parting_C36–H38_Å": 1.58, "bonded": "Ni to 2 Ni; O to 1 Ni (×2); C to 1 Ni; H to 2 Ni"}, "after": {"eV_against_the_top_on_the_structures_mesh": -0.27, "parting_C36–H38_Å": 2.37, "bonded": "Ni to 2 Ni; O to 1 Ni (×2); C to 1 Ni; H to 2 Ni and 1 Si"}}, "at_the_top": {"bonds_to_the_slab_Å": {"Ni1–Ni(s)": [2.69, 2.77], "O8–Ni(s)": [1.95], "O27–Ni(s)": [1.96], "C36–Ni(s)": [2.1], "H38–Ni(s)": [1.51, 1.8]}, "own_bonds_Å": {"C2–C6": 1.52, "Ni1–O8": 1.85, "C6–O8": 1.44, "C6–C9": 1.52, "Ni1–N12": 2.03, "C9–N12": 1.49, "N12–C13": 1.48, "N12–C17": 1.48, "C21–C25": 1.52, "Ni1–O27": 1.86, "C25–O27": 1.44, "C25–C28": 1.52, "Ni1–N31": 2.12, "C28–N31": 1.49, "N31–C32": 1.48, "N31–C36": 1.49}, "bader_charge_e": -0.2, "bader_charges_e": {"Ni1": 0.81, "C2": 0.02, "C6": 0.48, "O8": -1.0, "C9": 0.29, "N12": -0.92, "C13": 0.28, "C17": 0.31, "C21": 0.01, "C25": 0.49, "O27": -1.01, "C28": 0.28, "N31": -0.91, "C32": 0.3, "C36": 0.12}, "work_function_eV": {"clean": 4.96, "with_it": 3.37}, "d_band_centre_of_the_bonded_atoms_when_clean_eV": -1.44, "largest_move_of_a_slab_atom_Å": 0.5, "wavenumbers_cm-1": "729i 43 46 55 80 101 110 116 130 148 165 177 188 204 212 217 232 234 248 266 275 282 295 313 334 339 347 378 390 402 409 423 478 495 501 528 539 562 589 628 785 805 820 827 847 888 898 903 915 956 978 999 1002 1042 1057 1064 1079 1086 1105 1115 1118 1138 1152 1168 1172 1225 1241 1248 1250 1285 1291 1306 1311 1342 1346 1350 1354 1379 1381 1398 1404 1412 1418 1422 1423 1424 1432 1433 1434 1438 1444 1448 1451 1823 2818 2831 2850 2890 2892 2895 2902 2907 2919 2934 2936 2968 2985 2997 2997 3000 3001 3004 3014 3016 3041 3041 3045", "structure_Å": "Ni1 0.00 0.00 2.15; C2 2.28 -3.24 3.06; H3 2.76 -2.67 3.87; H4 2.99 -3.33 2.22; H5 2.05 -4.25 3.42; C6 1.02 -2.54 2.58; H7 0.55 -3.16 1.79; O8 1.37 -1.25 2.05; C9 0.02 -2.28 3.69; H10 -0.41 -3.23 4.08; H11 0.52 -1.76 4.52; N12 -1.06 -1.40 3.18; C13 -2.03 -2.17 2.37; H14 -2.50 -2.96 2.98; H15 -2.81 -1.49 2.00; H16 -1.54 -2.63 1.51; C17 -1.79 -0.77 4.30; H18 -2.31 -1.54 4.90; H19 -2.53 -0.07 3.89; H20 -1.09 -0.23 4.94; C21 -1.85 3.60 2.78; H22 -1.76 4.09 1.80; H23 -1.63 4.34 3.56; H24 -2.90 3.27 2.90; C25 -0.92 2.41 2.90; H26 -0.95 2.06 3.95; O27 -1.35 1.29 2.11; C28 0.52 2.76 2.53; H29 0.53 3.11 1.48; H30 0.93 3.56 3.17; N31 1.37 1.54 2.61; C32 1.71 1.24 4.02; H33 0.80 1.16 4.62; H34 2.34 2.05 4.44; H35 2.26 0.29 4.06; C36 2.64 1.73 1.86; H37 3.46 1.23 2.40; H38 2.47 0.45 0.93; H39 2.87 2.80 1.79; Ni(s) 1.55 -0.89 0.14; Ni(s) -1.50 1.21 0.16; Ni(s) 2.84 1.37 -0.21"}}, "notes": ["Ni(dmap)2* is taken as it lands from the gas, with no full bond from its Ni to the slab. A form with one may be much lower, and may be the one in which it lands on another face.", "Whatever has over nine atoms other than H is in a wider cell than the rest. Each energy is taken against its own cell's clean slab."], "run_times": ["a search for a fragment's poses with the learned potential PET-MAD (147 atoms): 1,994 s on 16 vCPUs (AMD EPYC).", "a search for a step's saddles with the learned potential PET-MAD (147 atoms): 1,134 s on 16 vCPUs (AMD EPYC).", "rev-vdW-DF2 search for a saddle and its ends in our DFT code, with the learned potential PET-MAD choosing the steps, 2 runs (147 atoms): 1,626 to 3,111 s each on 16 vCPUs (AMD EPYC, Intel Xeon).", "rev-vdW-DF2 relaxation of a slab in our DFT code (108 atoms): 70 s on 16 vCPUs (AMD EPYC).", "rev-vdW-DF2 single point on a slab in our DFT code, with a search for lower electronic states, 3 runs (108 to 147 atoms): 65 to 1,760 s each on 16 vCPUs (AMD EPYC, Intel Xeon).", "r²SCAN+rVV10 single point on a slab in our DFT code, with a search for lower electronic states, 2 runs (108 to 147 atoms): 249 to 272 s each on 16 vCPUs (AMD EPYC).", "optB88-vdW single point on a slab in our DFT code, with a search for lower electronic states, 2 runs (108 to 147 atoms): 76 to 83 s each on 16 vCPUs (AMD EPYC).", "RPBE single point on a slab in our DFT code, with a search for lower electronic states, 2 runs (108 to 147 atoms): 70 to 95 s each on 16 vCPUs (AMD EPYC, Intel Xeon).", "searches for saddles and their ends with a learned potential, and not DFT (147 atoms): 14 s on one shared H100.", "rev-vdW-DF2 force constants of an adsorbate by finite differences in our DFT code, 7 runs (147 atoms): 1,057 to 3,037 s each on 16 vCPUs (AMD EPYC, Intel Xeon)."]}